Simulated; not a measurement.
{"formula": "Mg8Cu2Zn", "space_group": "Immm", "property": "relaxed structure and formation energy", "method": {"name": "r²SCAN", "program": "dft", "known_error": "On alloys and other crystals with few anions or none in our tests, it missed measured formation enthalpies by 0.05 eV per atom and volumes by 1.5% on average. Its competing phases and elements may have used any of our builds. Put on one zero, their energies agreed within 0.13 meV per atom in nine of ten, but about one magnetic run in fifty ended in another state."}, "notes": ["A learned potential took the relaxation's first steps, and DFT finished it. No distortion of lower symmetry was looked for, except any that an order of spins or orbitals brings, so the crystal may be unstable against one.", "The hull is built from a list of measured and predicted phases of these elements, in the same method. Most of those were relaxed by a learned potential and then loosely by DFT, which in a few left the potential's cell as it was.", "In our tests the cohesive energies of 22 transition metals missed by 0.4 eV per atom on average, and a compound carries its elements' errors in proportion.", "The states at the Fermi level are averaged over about 0.1 eV.", "A label such as Mg1 counts that element's sites, in the structure's order.", "The formation energy is relative to hcp Mg, fcc Cu and hcp Zn.", "Our list of phases has no other structure of this formula, so none was compared."], "structure": {"cell": {"a": 4.47, "b": 7.016, "c": 13.253}, "sites": [["Mg", "4g", 0, 0.297, 0], ["Mg", "4i", 0, 0, 0.1569], ["Mg", "8l", 0, 0.2211, 0.3414], ["Cu", "4j", 0.5, 0, 0.3151], ["Zn", "2b", 0, 0.5, 0.5]], "relaxed_in": "r²SCAN", "before_relaxation": {"source": "a calculated one from the Alexandria database", "space_group": "Immm", "cell": {"a": 4.433, "b": 7.326, "c": 13.094}, "sites": [["Mg", "4g", 0, 0.3048, 0], ["Mg", "4i", 0, 0, 0.152], ["Mg", "8l", 0, 0.2178, 0.34], ["Cu", "4j", 0.5, 0, 0.3116], ["Zn", "2b", 0, 0.5, 0.5]]}}, "values": {"formation_energy_eV_per_atom": -0.017, "energy_above_hull_meV_per_atom": 66, "cohesive_energy_eV_per_atom": 2.1, "band_gap_eV": 0.0, "states_at_fermi_level_per_eV_per_atom": 0.26, "unenhanced_sommerfeld_coefficient_mJ_per_K2_per_mol_of_atoms": 0.62, "density_g_per_cm3": 3.09, "volume_Å3_per_atom": 18.89, "magnetic_order": "none", "dimensions_of_bonding": 3, "is_polar": false, "nearest_neighbours_Å": {"Mg–Cu": 2.74, "Mg–Mg": 2.85, "Mg–Zn": 2.87}, "neighbours": {"Mg1": "2 Cu at 2.83 Å, 7 Mg (1 at 2.85, 2 at 2.94 and 4 at 3.07 Å) and 2 Zn at 3.06 Å", "Mg2": "8 Mg (2 at 2.90, 2 at 2.94 and 4 at 2.97 Å), 2 Zn at 3.05 Å and 2 Cu at 3.06 Å [cuboctahedron]", "Mg3": "3 Cu (2 at 2.74 and 1 at 2.85 Å), 1 Zn at 2.87 Å and 8 Mg at 2.90 to 3.32 Å", "Cu": "10 Mg at 2.74 to 3.06 Å", "Zn": "12 Mg (4 at 2.87, 4 at 3.05 and 4 at 3.06 Å) [cuboctahedron]"}, "lowest_mixture_of_other_formulas": [{"formula": "Mg", "share_of_atoms": 0.455}, {"formula": "Mg2Cu", "space_group": "Fddd", "share_of_atoms": 0.273, "formation_energy_eV_per_atom": -0.095, "structure_is_from": "the Materials Project"}, {"formula": "MgCuZn", "space_group": "Imma", "share_of_atoms": 0.273, "formation_energy_eV_per_atom": -0.208, "structure_is_from": "the Materials Project"}], "energy_above_that_mixture_meV_per_atom": 66}, "notes_on_the_results": {"notes": ["No moments survive from a start with parallel spins."]}, "run_times": {"relaxation_and_ground_state": ["The learned potential PET-MAD, first guess at the structure, which DFT may not use (11 atoms): 10 s on 4 vCPUs (AMD EPYC).", "r²SCAN single point, 4 runs (11 atoms): from 8 s (160 k-points, light settings) to 18 s (432 k-points) on 4 vCPUs (AMD EPYC), summing to 51 s.", "r²SCAN relaxation, 2 runs (11 atoms): 12 s (192 k-points, 8 steps) and 14 s (432 k-points, 5 steps) on 16 vCPUs (AMD EPYC).", "r²SCAN single point with band energies (11 atoms, 243 k-points, bands at 193 k-points): 12 s on 16 vCPUs (AMD EPYC).", "Together these used 14 vCPU-minutes."]}}